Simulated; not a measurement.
{"material": "amorphous SiO₂/largely crystalline HfO₂ with an oxide layer of 75% Be and 25% Sc", "family": "dipole layers between amorphous silica and largely crystalline hafnia", "design": {"dopant": "Sc", "codopant": "Be", "share": 75}, "added_cations_1e14_per_cm2": {"Be": 5.44, "Sc": 1.81}, "method": "Learned potentials made this structure. NEP89 quenched the two films, and PET-MAD relaxed them, and then, with every mass set to 25 u, melted the middle of the stack at 5000 K, held it at 3200 K for 4.5 ps, cooled it to 1400 K in 9 ps and then to 100 K, and relaxed it. r²SCAN at 500 eV (PAW, Γ point, dipole correction) then relaxed it for up to 12 steps, towards 0.12 eV/Å. Atoms tagged 0 stayed where the potentials put them, and those tagged 2 moved as one body. The undoped stacks' and crystalline oxides' values were calculated beforehand in the DFT code, with the same PAW files. A threshold shift is the vacuum step of a blank, which is the same stack with a layer of HfO₂, less this stack's.", "check_against_measurements": "This method missed its check: for six elements, differences between mean shifts were 0.32 V off, where 0.25 was allowed and predicting no change gives 0.44. That supports a large change's direction, and not its size. The other quantities are unchecked. No measured shift was compared for Be. Measured with Sc alone, in other stacks: −0.05 V for a whole film of its oxide, with fixed charge taken out (Adachi et al., ECS Transactions 11(4), 157, 2007).", "limits": "There is no silicon channel, gate metal or fixed charge, and the layer was put at the interface by hand. The potentials have no explicit long-range electrostatics. PET-MAD's energies favour large dipoles more than r²SCAN's do, so it probably exaggerates differences between layers. The slab's free faces can set its gap. The melt's height is fixed by an assumed volume for each oxide, which the added thickness mostly repeats.", "note": "This is one small glass. Its step scatters from glass to glass by 0.6 to 1.2 V, depending on the layer, so only the mean of many is a prediction. A state's shares are as the DFT code divides it among the atoms, and another division would give other shares.", "zero_of_the_shifts": "The blank only adds HfO₂ to HfO₂, which should shift nothing, yet its vacuum step lies 0.26 ± 0.05 V from that of the stack with no layer, for an unknown cause. So the zero of these shifts is unsure by about that much, and those from the blank were mostly more negative than the measured ones.", "threshold_shift_of_all_cells_V": {"mean": 0.051, "standard_error": 0.065, "cells": 128, "mean_from_the_stack_with_no_layer": 0.316}, "r2SCAN": {"vacuum_step_hafnia_less_silica_eV": -0.825, "slab_gap_eV": 4.202, "highest_filled_state_shares": {"O": 0.93, "Si": 0.0, "Hf": 0.03, "Sc": 0.02, "Be": 0.01}, "lowest_empty_state_shares": {"O": 0.41, "Si": 0.0, "Hf": 0.58, "Sc": 0.01, "Be": 0.0}, "threshold_shift_V": -0.767, "largest_force_left_eV_per_angstrom": 0.088, "dopants": {"Be": {"effective_coordination_number": 3.09, "oxygen_bond_angstrom": 1.566, "share_of_its_oxygens_on_Si": 0.47, "share_of_its_oxygens_on_Hf": 0.47}, "Sc": {"effective_coordination_number": 4.87, "oxygen_bond_angstrom": 2.059, "share_of_its_oxygens_on_Si": 0.5, "share_of_its_oxygens_on_Hf": 0.7}}, "Si_O_Si_bridges": 42, "oxygens_on_one_Si": 12, "O_O_bonds": 0}, "structure_from_the_learned_potentials": {"cell_angstrom": [10.5, 10.5, 28.0], "elements": "O O O Si O O Si O O Si Si Si O O Si Si O Si O Si O Si Si Si O O Si O Si O O O Si Si O O Si O O Si O O Si O O O O O O O O O O Si O Si Si O O Si O O O O O O O O Si O O O O O O O Hf Hf Hf Hf Hf Hf O Hf O Hf O O O O Hf O Hf O O O Hf O O Hf O O O O O O Hf Hf O O O O Hf Hf O O O O O O O O O O Hf O O O O O Hf Hf Hf Hf O Hf O Hf O O O O O Hf O Sc Be Sc O O O Be O O Be Be O O Be O Be", "tags": "10010000100000111011110111110010001010000100001011110011000110000111010121122221211111121222112222112211111121212121211121222121221122221212122111111111111111111", "positions_angstrom": [[3.378, 10.361, 14.675], [1.394, 6.51, 7.708], [8.62, 4.161, 5.45], [0.834, 6.273, 11.243], [8.257, 10.079, 8.99], [5.277, 7.773, 5.922], [3.845, 8.242, 6.49], [9.301, 0.424, 6.889], [4.989, 8.453, 10.358], [4.896, 7.31, 9.201], [1.675, 0.043, 9.076], [8.517, 4.153, 8.578], [9.757, 8.275, 7.622], [2.667, 0.768, 8.039], [8.223, 9.757, 10.622], [7.26, 2.147, 11.112], [6.149, 2.556, 12.26], [6.628, 7.547, 6.776], [4.428, 5.912, 9.841], [3.788, 1.47, 14.638], [4.237, 2.174, 10.377], [9.062, 10.003, 14.995], [4.367, 3.67, 6.493], [5.825, 8.186, 11.744], [0.056, 1.306, 12.557], [0.186, 4.77, 11.217], [9.073, 4.486, 11.38], [0.101, 6.988, 12.541], [2.022, 5.938, 6.325], [6.277, 7.185, 8.343], [1.103, 9.395, 12.887], [3.202, 4.806, 6.359], [3.911, 0.792, 7.028], [8.727, 9.536, 7.54], [6.611, 2.563, 9.687], [3.847, 7.892, 8.094], [0.593, 0.027, 11.813], [3.892, 2.138, 6.07], [4.679, 3.568, 8.082], [0.535, 7.675, 8.428], [0.061, 2.708, 6.619], [8.626, 2.922, 11.448], [7.195, 4.681, 6.121], [7.486, 8.92, 6.708], [1.434, 8.998, 8.672], [0.747, 5.16, 5.608], [0.833, 3.874, 16.58], [3.81, 9.864, 6.248], [0.304, 7.075, 9.931], [7.509, 0.57, 11.222], [8.297, 6.962, 16.642], [3.798, 1.884, 13.046], [7.202, 4.192, 7.659], [10.064, 4.243, 6.27], [8.598, 5.284, 12.699], [4.014, 5.792, 11.421], [5.148, 2.332, 9.011], [7.341, 6.294, 6.06], [0.371, 0.977, 8.875], [4.528, 2.72, 11.901], [1.788, 0.133, 10.701], [2.702, 7.331, 5.736], [9.688, 4.899, 7.721], [8.979, 2.593, 8.695], [5.714, 4.137, 5.643], [2.444, 6.267, 11.484], [4.13, 4.282, 11.94], [8.362, 4.938, 9.978], [9.943, 1.676, 7.743], [5.156, 6.71, 12.178], [5.21, 1.019, 8.024], [7.38, 8.464, 11.202], [10.031, 0.858, 22.55], [8.544, 9.744, 16.574], [9.962, 9.643, 18.89], [1.281, 3.251, 20.534], [3.034, 4.668, 21.015], [1.281, 2.005, 22.122], [8.287, 7.25, 22.125], [10.008, 5.648, 16.879], [6.533, 4.669, 21.014], [8.154, 3.06, 18.416], [9.755, 9.602, 11.251], [8.312, 8.266, 18.206], [9.837, 1.947, 18.369], [4.728, 8.688, 14.844], [5.155, 9.454, 16.67], [8.293, 8.499, 20.542], [6.61, 9.776, 18.791], [1.283, 5.778, 20.734], [10.034, 9.914, 21.028], [1.285, 8.5, 20.541], [1.118, 3.19, 18.411], [10.095, 4.477, 18.888], [10.037, 8.546, 22.504], [3.033, 8.548, 22.498], [8.282, 2.003, 22.12], [3.031, 3.301, 22.49], [2.941, 4.095, 18.869], [6.679, 5.62, 16.674], [10.032, 3.299, 22.495], [4.782, 0.53, 20.731], [10.033, 7.159, 18.439], [7.591, 1.919, 16.634], [5.275, 6.929, 15.668], [7.019, 4.52, 14.936], [4.914, 8.388, 18.447], [3.309, 6.092, 16.145], [4.784, 5.782, 20.726], [1.299, 9.243, 16.908], [6.53, 3.3, 22.486], [8.942, 3.015, 14.105], [3.031, 9.916, 21.024], [6.124, 0.722, 17.303], [3.038, 6.106, 22.543], [6.524, 4.512, 18.826], [8.285, 0.526, 20.735], [1.707, 1.267, 17.957], [2.65, 2.26, 15.396], [4.28, 1.493, 17.771], [3.032, 0.86, 22.546], [6.486, 7.193, 18.32], [1.28, 0.528, 20.737], [4.78, 3.256, 20.531], [6.532, 9.917, 21.023], [3.158, 9.728, 18.883], [6.534, 6.106, 22.542], [5.59, 9.043, 13.079], [8.288, 3.251, 20.533], [8.285, 5.779, 20.731], [10.495, 0.327, 17.403], [4.804, 3.387, 18.446], [4.781, 2.006, 22.116], [4.786, 7.252, 22.121], [10.033, 6.104, 22.547], [10.034, 4.666, 21.019], [6.445, 2.003, 18.825], [1.284, 7.251, 22.126], [5.325, 1.477, 15.251], [6.535, 8.548, 22.495], [3.383, 7.165, 18.146], [4.784, 8.504, 20.539], [6.53, 0.859, 22.544], [1.442, 7.947, 18.374], [2.625, 4.853, 14.908], [7.131, 2.483, 14.75], [10.294, 8.484, 12.892], [1.625, 9.424, 14.874], [8.353, 4.449, 17.047], [1.398, 6.483, 16.906], [2.938, 7.833, 14.951], [8.541, 4.525, 14.284], [0.006, 0.283, 15.335], [4.774, 4.706, 16.909], [3.069, 0.601, 18.147], [1.956, 3.617, 15.472], [9.702, 5.55, 14.861], [9.477, 8.664, 14.194], [9.678, 6.131, 13.483], [8.264, 0.609, 14.129], [9.436, 1.696, 13.542]]}, "structure_after_r2SCAN": {"cell_angstrom": [10.5, 10.5, 28.0], "elements": "O O O Si O O Si O O Si Si Si O O Si Si O Si O Si O Si Si Si O O Si O Si O O O Si Si O O Si O O Si O O Si O O O O O O O O O O Si O Si Si O O Si O O O O O O O O Si O O O O O O O Hf Hf Hf Hf Hf Hf O Hf O Hf O O O O Hf O Hf O O O Hf O O Hf O O O O O O Hf Hf O O O O Hf Hf O O O O O O O O O O Hf O O O O O Hf Hf Hf Hf O Hf O Hf O O O O O Hf O Sc Be Sc O O O Be O O Be Be O O Be O Be", "tags": "10010000100000111011110111110010001010000100001011110011000110000111010121122221211111121222112222112211111121212121211121222121221122221212122111111111111111111", "positions_angstrom": [[3.38, 10.319, 14.581], [1.394, 6.51, 7.708], [8.62, 4.161, 5.45], [0.821, 6.252, 11.228], [8.257, 10.079, 8.99], [5.277, 7.773, 5.922], [3.845, 8.242, 6.49], [9.301, 0.424, 6.889], [4.989, 8.468, 10.34], [4.896, 7.31, 9.201], [1.675, 0.043, 9.076], [8.517, 4.153, 8.578], [9.757, 8.275, 7.622], [2.667, 0.768, 8.039], [8.211, 9.752, 10.608], [7.251, 2.135, 11.1], [6.137, 2.549, 12.241], [6.628, 7.547, 6.776], [4.425, 5.916, 9.838], [3.776, 1.43, 14.556], [4.224, 2.177, 10.354], [8.987, 9.973, 14.845], [4.367, 3.67, 6.493], [5.837, 8.193, 11.713], [0.062, 1.329, 12.498], [0.169, 4.751, 11.196], [9.054, 4.484, 11.359], [0.073, 6.992, 12.49], [2.022, 5.938, 6.325], [6.277, 7.185, 8.343], [1.049, 9.379, 12.838], [3.202, 4.806, 6.359], [3.911, 0.792, 7.028], [8.727, 9.536, 7.54], [6.609, 2.562, 9.678], [3.847, 7.892, 8.094], [0.586, 0.036, 11.779], [3.892, 2.138, 6.07], [4.679, 3.568, 8.082], [0.535, 7.675, 8.428], [0.061, 2.708, 6.619], [8.611, 2.92, 11.419], [7.195, 4.681, 6.121], [7.486, 8.92, 6.708], [1.434, 8.998, 8.672], [0.747, 5.16, 5.608], [0.846, 3.856, 16.442], [3.81, 9.864, 6.248], [0.298, 7.059, 9.915], [7.484, 0.557, 11.202], [8.28, 6.934, 16.538], [3.763, 1.855, 12.969], [7.202, 4.192, 7.659], [10.064, 4.243, 6.27], [8.548, 5.31, 12.64], [4.003, 5.794, 11.414], [5.148, 2.332, 9.011], [7.341, 6.294, 6.06], [0.371, 0.977, 8.875], [4.517, 2.722, 11.873], [1.805, 0.133, 10.692], [2.702, 7.331, 5.736], [9.688, 4.899, 7.721], [8.979, 2.593, 8.695], [5.714, 4.137, 5.643], [2.431, 6.255, 11.469], [4.147, 4.286, 11.924], [8.341, 4.947, 9.964], [9.943, 1.676, 7.743], [5.134, 6.736, 12.167], [5.21, 1.019, 8.024], [7.39, 8.438, 11.159], [10.018, 0.807, 22.39], [8.464, 9.721, 16.419], [9.921, 9.619, 18.73], [1.269, 3.2, 20.374], [3.021, 4.617, 20.855], [1.269, 1.955, 21.962], [8.275, 7.199, 21.965], [10.007, 5.625, 16.786], [6.521, 4.618, 20.855], [8.146, 3.016, 18.254], [9.748, 9.602, 11.215], [8.295, 8.232, 18.084], [9.826, 1.913, 18.194], [4.727, 8.63, 14.747], [5.146, 9.42, 16.537], [8.28, 8.449, 20.382], [6.599, 9.726, 18.653], [1.27, 5.728, 20.575], [10.022, 9.863, 20.868], [1.272, 8.449, 20.382], [1.111, 3.13, 18.256], [10.096, 4.432, 18.735], [10.025, 8.496, 22.344], [3.02, 8.498, 22.338], [8.27, 1.952, 21.96], [3.018, 3.25, 22.33], [2.928, 4.043, 18.711], [6.663, 5.578, 16.593], [10.019, 3.248, 22.335], [4.77, 0.479, 20.571], [10.035, 7.132, 18.318], [7.576, 1.897, 16.492], [5.27, 6.895, 15.582], [7.0, 4.509, 14.828], [4.9, 8.33, 18.298], [3.295, 6.03, 16.004], [4.772, 5.732, 20.567], [1.286, 9.21, 16.781], [6.518, 3.249, 22.326], [8.956, 3.033, 14.048], [3.018, 9.866, 20.864], [6.136, 0.677, 17.173], [3.025, 6.055, 22.383], [6.503, 4.464, 18.656], [8.272, 0.476, 20.576], [1.685, 1.207, 17.807], [2.621, 2.216, 15.296], [4.265, 1.423, 17.641], [3.02, 0.809, 22.386], [6.471, 7.146, 18.213], [1.268, 0.477, 20.577], [4.768, 3.205, 20.372], [6.52, 9.866, 20.863], [3.134, 9.667, 18.719], [6.522, 6.055, 22.382], [5.634, 9.078, 13.026], [8.276, 3.2, 20.374], [8.273, 5.728, 20.571], [10.464, 0.284, 17.25], [4.779, 3.322, 18.29], [4.769, 1.955, 21.956], [4.773, 7.202, 21.961], [10.021, 6.053, 22.387], [10.022, 4.615, 20.86], [6.437, 1.957, 18.683], [1.272, 7.2, 21.966], [5.312, 1.463, 15.144], [6.523, 8.497, 22.335], [3.38, 7.098, 18.022], [4.771, 8.454, 20.379], [6.518, 0.809, 22.384], [1.449, 7.904, 18.237], [2.634, 4.803, 14.745], [7.11, 2.486, 14.619], [10.215, 8.497, 12.769], [1.644, 9.366, 14.785], [8.351, 4.42, 16.909], [1.392, 6.467, 16.752], [2.942, 7.782, 14.826], [8.538, 4.529, 14.236], [-0.036, 0.187, 15.18], [4.752, 4.643, 16.759], [3.045, 0.536, 17.972], [1.943, 3.584, 15.325], [9.686, 5.561, 14.774], [9.285, 8.636, 13.996], [9.611, 6.178, 13.423], [8.245, 0.638, 14.006], [9.445, 1.714, 13.49]]}, "run_times": ["melt and quench of 2 cells with the learned potential PET-MAD, 64 runs (161 atoms): 1,920 to 4,810 s each on 4 vCPUs (AMD EPYC, Intel Xeon).", "r²SCAN relaxation, 128 runs (161 atoms): 111 to 1,269 s each on 16 vCPUs (AMD EPYC, Intel Xeon).", "HSE06 single point, 4 runs (161 atoms): 605 to 812 s each on 16 vCPUs (AMD EPYC, Intel Xeon)."]}